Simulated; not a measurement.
{"formula": "Sr2Pt4Ge3Sb", "space_group": "P-4m2", "property": "optical response and colour of a metal", "method": {"name": "r²SCAN", "program": "dft", "known_error": "In our tests on 21 metals, its reflectance near 633 nm missed the measured one by 4 percentage points in the median, but by 19 to 28 in copper, TiN and AuAl₂, and in an earlier test by 38 in VN."}, "notes": ["The spectrum is that of independent particles, without local fields or spin–orbit coupling. The free electrons' damping isn't calculated, but taken as 0.1 eV. The transitions between bands are smeared by 0.1 eV, and their lifetimes, which would smooth peaks and dips, are left out.", "A reflectance is a flat surface's at normal incidence, and the colour is that of its mirror reflection in daylight. They and ε are means over polarisations. The film is free-standing and has that mean ε, and the sunlight is AM1.5G. The sphere is far smaller than the wavelength, and a value for a range is a mean over photon energy.", "The lowest plasmon is taken as the first energy at which ε₁ rises through zero with an ε₂ under 2, or under 5 if that zero is sharp. The strongest peak of energy loss can lie far higher. Over 8 eV ε₁ often grazes zero, so the plasmon can be many eV wide, and another zero could have counted. Its energy hasn't been tested against measurement."], "structure": {"cell": {"a": 4.526, "c": 10.075}, "sites": [["Sr", "2g", 0, 0.5, 0.2456], ["Pt", "1a", 0, 0, 0], ["Pt", "1b", 0.5, 0.5, 0], ["Pt", "2g", 0, 0.5, 0.6343], ["Ge", "1c", 0.5, 0.5, 0.5], ["Ge", "2g", 0, 0.5, 0.8825], ["Sb", "1d", 0, 0, 0.5]], "relaxed_in": "r²SCAN", "starting_structure": "a calculated one from the Alexandria database"}, "values": {"unscreened_plasma_energy_of_free_electrons_eV": 4.53, "least_unscreened_plasma_energy_over_polarisations_eV": 2.45, "polarisation_of_plasmon_and_onset": "across c", "lowest_plasmon_eV": 14.24, "interband_onset_eV": null, "reflectance_percent": {"450 nm": 49, "550 nm": 54, "633 nm": 61, "650 nm": 63}, "permittivity_at_633_nm": {"ε1": -7.5, "ε2": 15}, "interband_ε2": {"0.5 eV": 44, "0.75 eV": 36, "1 eV": 34, "1.25 eV": 29, "1.5 eV": 21, "2 eV": 14, "3 eV": 6.6, "5 eV": 7.0}, "plasmonic_quality_−ε1/ε2_at_633_nm": 0.52, "colour_CIELAB": {"L*": 79, "a*": 0, "b*": 6, "C*": 6}, "sunlight_absorbed_by_an_opaque_piece_percent": 39, "daylight_through_a_10_nm_film_percent": 33, "width_of_hyperbolic_range_eV": 0.0, "absorption_of_a_small_sphere_in_water_um2_per_um3": {"400 to 700 nm": 27, "700 to 1350 nm": 5.2}, "mean_interband_ε2_from_800_to_2500_nm": 32}, "ground_state": {"method": "r²SCAN", "program": "dft", "energy_above_hull_meV_per_atom": 31, "magnetic_order": "none"}, "notes_on_the_results": {"notes": ["The free electrons' plasma energy is 4.53 eV (5.3 across c and 2.5 along c). The plasmon is given for light polarised across c, where the crystal conducts best. That polarisation's ε₁ first rises through zero at 3.23 eV, but with an ε₂ of 7.5 that is too damped to count as a plasmon. The lowest zero that is sharp, or has little loss, is the plasmon at 14.24 eV.", "Up to 8 eV, the mean ε₂ of the transitions between bands has a local peak of 8.4 at 6.2 eV. For light polarised across c, the ε₂ of the transitions between bands is already over 1 at 0.3 eV, the lowest energy that is looked at, so no onset is given. A clear window, in which it stays under 1 just above the plasmon, is looked for only where the plasmon lies under 5 eV.", "At 633 nm, depending on the polarisation, it reflects 59% across c and 65% along c, a contrast of 6 points.", "Between 0.5 and 5 eV, a small sphere of it in water absorbs with its most prominent peak at 2.95 eV, where its cross-section for each volume is 45 μm² per μm³ and ε is −2.3 + 4.8i for the polarisation that absorbs most. The sphere's plasmon needs ε₁ near −3.5 and a small ε₂.", "From 0.47 eV to 1.35 eV, ε₁ is negative for one polarisation and positive for another, and that is the widest of several such stretches. But to count as hyperbolic it has to be larger in size than ε₂ in both, and no such range is 0.05 eV wide. Within that stretch it comes nearest at 0.72 eV, where ε is −45 + 46i across c and 22 + 34i along c."]}, "run_times": {"this_property": ["r²SCAN single point with independent-particle optics (10 atoms, 294 k-points, 147-point k-mesh for the optics, 168 bands, k·p interpolation between the k-points): 1.8 min on 4 vCPUs (AMD EPYC)."]}}